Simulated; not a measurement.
{"formula": "YIrIn", "space_group": "P-62m", "property": "plasma frequency and Fermi velocity", "method": {"name": "r²SCAN", "program": "The DFT code and BoltzTraP2 26.3.1", "known_error": "In our tests on 28 metals, its plasma frequencies missed the measured ones by 13% in the median and were mostly too high, most of all in the magnets Fe and FeSn, at 1.7 and 2.6 times the measured."}, "notes": ["BoltzTraP2 interpolated the bands from 612 irreducible k-points. The sums over the Fermi surface are at 300 K, without spin–orbit coupling. The plasma frequency is Drude's, unscreened. All electrons are taken to have one mean free path λ, which isn't calculated. Correlations that make electrons heavier are left out."], "caution": "The crystal's structure or ground state is in some doubt; see the notes after the results.", "structure": {"cell": {"a": 7.461, "c": 3.966}, "sites": [["Y", "3f", 0.4065, 0, 0], ["Ir", "1a", 0, 0, 0], ["Ir", "2d", "1/3", "2/3", 0.5], ["In", "3g", 0.7446, 0, 0.5]], "relaxed_in": "r²SCAN", "starting_structure": "a calculated one from the Alexandria database"}, "values": {"plasma_frequency_eV": 3.21, "rms_fermi_velocity_1e5_m_per_s": 3.82, "resistivity_times_mean_free_path_1e-16_ohm_m2": 19.7, "lowest_plasma_frequency_eV": 2.6, "highest_plasma_frequency_eV": 4.16, "resistivity_times_mean_free_path_along_best_axis_1e-16_ohm_m2": 11.6, "resistivity_times_mean_free_path_along_worst_axis_1e-16_ohm_m2": 30.3}, "ground_state": {"method": "r²SCAN", "program": "dft", "energy_above_hull_meV_per_atom": 6, "magnetic_order": "none"}, "notes_on_the_results": {"notes": ["The plasma frequency is 2.60 eV in the ab plane and 4.16 along c, with a root mean square of 3.21. On their own k-mesh, these sums have 0.57 states per eV and atom at the Fermi level.", "The resistivity times λ is 30.3 × 10⁻¹⁶ Ω m² in the ab plane and 11.6 along c, with a harmonic mean of 19.7.", "The remaining notes are on the crystal's structure and ground state.", "The crystal lies 6 meV per atom above another structure of this formula, one built by analogy with a form of YIrGa, in space group Pnma."]}, "run_times": {"this_property": ["r²SCAN single point with band energies, 2 runs (9 atoms, 270 k-points): 26 s (bands at 56 k-points) and 36 s (bands at 108 k-points) on 4 vCPUs (AMD EPYC).", "r²SCAN single point with band energies, 5 runs (9 atoms, 270 k-points): from 18 s (bands at 320 k-points) to 27 s (bands at 612 k-points) on 16 vCPUs (AMD EPYC), summing to 1.8 min.", "BoltzTraP2, band interpolation and Boltzmann transport, 4 runs (9 atoms, 6 bands): from 5 s (56 irreducible k-points) to 8 s (612 irreducible k-points) on 4 vCPUs (Intel Xeon), summing to 23 s.", "Together these used 34 vCPU-minutes."]}}